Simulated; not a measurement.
{"formula": "MgAgZn4", "space_group": "F-43m", "property": "orbital make-up of the electronic states", "method": {"name": "r²SCAN, with Löwdin's projections of the states", "program": "our DFT code", "known_error": "In our tests on 61 crystals, our DFT code and VASP agreed within 0.05 eV on a centre and 1 point on a share nine times in ten, but another choice of orbitals often changes a share by 10 to 60% of itself, and typically moves a centre by 0.1 eV, or by 0.3 for an early metal's d and 0.7 for a metal's p."}, "notes": ["Our DFT code projects the states on free atoms' orbitals, made orthogonal by Löwdin's method, and our own script averages over energy, so counts and shares are approximate.", "A shell's centre is the mean energy of the middle 80% of its filled states, over all its element's atoms, and its marks are the means around their 10% and 90% points. Its count includes its share of the bonds, so a formally empty shell has one too.", "In our tests against measurement (in arXiv:1505.05245 and arXiv:2007.11150), r²SCAN put the d states of Zn and Cd 1.6 to 3.2 eV too high.", "Energies are from the Fermi level, and states are counted down to −12 eV, or −17 for Zn 3d. A shell may have gaps between its marks, so its centre is a mean and needn't be a level. Weight in a distant band can pull a mark far out, and the centre too.", "Densities of states are of both spins, and are converged to about 5%, except beside narrow peaks and in dips. Those at the Fermi level are averaged over about 0.1 eV, so beside a steep edge they take in its tail."], "caution": "Some of these results are doubtful; see the notes after them.", "structure": {"cell": {"a": 7.176}, "sites": [["Mg", "4a", 0, 0, 0], ["Ag", "4c", 0.25, 0.25, 0.25], ["Zn", "16e", 0.6249, 0.6249, 0.6249]], "relaxed_in": "r²SCAN", "starting_structure": "a calculated one from the Alexandria database"}, "values": {"filled_shells": {"Ag 4d": {"electrons_per_atom": 9.9, "centre_eV": -5.38, "lower_mark_eV": -6.3, "upper_mark_eV": -4.5}, "Zn 3d": {"electrons_per_atom": 10.0, "centre_eV": -8.2, "lower_mark_eV": -8.8, "upper_mark_eV": -7.6}}, "states_at_the_fermi_level_per_eV_per_atom": 0.24, "mean_states_per_eV_per_atom_in_ranges_from_the_fermi_level": {"−1.5 to 0 eV": 0.22, "−0.3 to 0 eV": 0.25, "0 to 0.3 eV": 0.25, "0 to 1.5 eV": 0.24}, "shares_at_the_fermi_level_percent": {"Ag 4d": 4, "Zn 3d": 2, "the rest": 94}, "states_at_the_fermi_level_per_eV_per_atom_of_its_element": {"Ag 4d": 0.055, "Zn 3d": 0.006}}, "ground_state": {"method": "r²SCAN", "program": "our DFT code", "energy_above_hull_meV_per_atom": 0, "magnetic_order": "none"}, "notes_on_the_results": {"notes": ["Within 1.5 eV of the Fermi level the density of states, per eV and atom and averaged over about 0.1 eV, is highest (0.36) at +1.20 eV. Within 1.5 eV of the Fermi level it is lowest (0.11) at −0.55 eV.", "The rest of the states lies in shells that aren't named, such as most elements' outer s, or in no orbital, as between the atoms. At the Fermi level it is so large that the named shells are a poor description. Most metals' empty p shells aren't projected on, so their neighbours' counts and shares take in part of that weight."]}, "run_times": {"this_property": ["Our DFT code, r²SCAN single point with density of states (6 atoms, 9×9×9 k-mesh, 16×16×16 k-mesh for the density of states): 27 s on 4 vCPUs (AMD EPYC)."]}}